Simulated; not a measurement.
{"formula": "KBePO4", "space_group": "Pna2_1", "property": "point defect", "of": {"defect": "interstitial Be"}, "method": {"name": "r²SCAN supercell at one k-point, searched from several starting structures in PBEsol, corrected for its size, and set against HSE06's band edges", "program": "VASP 6.6.1, with our DFT code for the band edges and the permittivity, and pydefect 0.10.1 for the correction"}, "notes": ["Charges from +2 to −2 were calculated, in a supercell of 56 atoms whose images lie 9.7 Å apart. There, at one mean-value k-point, away from Γ, VASP relaxed seven defect structures with PBEsol, and then, with r²SCAN, the best at each charge that the defect held. A relaxation stops, often at its first step in the second functional, once it is predicted to gain under 4 meV more in the first or 8 meV in the second, and that gain is counted. One that runs out of steps may have up to 50 meV left. The size correction (after Kumagai and Oba) uses a static permittivity of 6.0 to 7.0 by axis.", "Each charge's spin was chosen at a k-point that splits degenerate levels, and in PBEsol unless another came close there, so a higher one may be the true one. Only its likeliest places were calculated, so a lower one may have been missed. Only the nearest neighbours are listed, so longer bonds may be left out.", "The remaining notes are on the crystal's structure and ground state.", "The gap in r²SCAN is typically 20 to 30% too narrow, by our tests."], "caution": "Some of these results are doubtful; see the notes after them.", "values": {"stable_charges": null, "transition_levels": null, "formation_energy_with_fermi_level_at_valence_band_top_eV": null, "formation_energy_with_fermi_level_in_mid_gap_eV": null}, "structure": {"cell": {"a": 8.342, "b": 8.503, "c": 4.93}, "sites": [["K", "4a", 0.0019, 0.2133, 0], ["Be", "4a", 0.1836, 0.4113, 0.5112], ["P", "4a", 0.191, 0.5813, 0.0126], ["O", "4a", 0.009, 0.5914, 0.0126], ["O", "4a", 0.241, 0.2388, 0.6096], ["O", "4a", 0.2474, 0.043, 0.2255], ["O", "4a", 0.2486, 0.4513, 0.2085]], "relaxed_in": "r²SCAN", "starting_structure": "a measured one from the Crystallography Open Database"}, "ground_state": {"method": "r²SCAN", "program": "our DFT code", "energy_above_hull_meV_per_atom": 0, "magnetic_order": "none"}, "notes_on_the_results": {"notes": ["The band edges are HSE06's, by our DFT code, 7.2 eV apart. Aligned by the mean electrostatic potential, HSE06's valence-band top lies 0.86 eV below r²SCAN's, and its conduction-band bottom 0.28 eV above r²SCAN's, whose gap is 6.08 eV with the supercell's settings. Unless it is said below, a deep level stays put while those edges move, so its depth changes by that edge's shift.", "The defect's levels aren't settled, since at a charge of −1 and −2 the whole cell rearranged. Started from the same rearrangement, the perfect supercell gains nothing that matters in PBEsol, so the rearrangement is the defect's own, and reaches too far for this cell.", "The study goes on without counting those runs of the defect, so none of the numbers below is settled. That leaves no calculated state at a charge of −1 and −2, though one there may be stable. It may lie far lower, so any formation energy below may be far too high, and any charge beyond those that were calculated is a guess. As the Fermi level rises through the gap, the defect's charge goes from +2 to +1, then 0. (+2/+1) lies 4.30 eV above the valence-band top and 2.90 eV below the conduction-band bottom. (+1/0) lies 5.41 eV above the valence-band top and 1.80 eV below the conduction-band bottom.", "At a charge of +2, it has 3 O at 1.51 to 1.57 Å, and one K atom has moved 0.7 Å away from it. At a charge of +1, with one unpaired electron and 60% of the atoms' spin on one Be, it has 2 O at 1.58 Å. At a charge of 0, it has 2 O at 1.70 Å.", "Formation energy, not settled: 4.23 eV with the Fermi level in mid-gap (−2.98 eV at the valence-band top and 6.73 eV at the conduction-band bottom), under the conditions of growth that favour the defect most, with a chemical potential, counted from the element at 0 K, of −2.10 eV for Be, in equilibrium with solid BeO from the Materials Project, solid K₃P₇ (structure by analogy) and solid K₃PO₄ from the Materials Project. Under the conditions that favour it least, it costs 3.46 eV more. Where the energy is below zero, the defect would form until it had moved the Fermi level.", "At a charge of +1 the defect can capture a hole from the valence-band top, which frees 4.30 eV. Its luminescence isn't settled, since its levels aren't, so these numbers are only for information. The atoms then rearrange, by 9.2 amu^½ Å in mass-weighted distance, and give 3.15 eV to phonons, so the emission peaks at 1.15 eV. Of that relaxation, 0.57 eV is the correction for the cell's size, mostly for the ions' polarisation beyond it. The motion and its forces are only those within the cell. An atom moves by 1.5 Å or more, so that distance is too long if a like site lies nearer. By the forces that set off that motion, the phonons' mean energy is 46 meV, and so the Huang–Rhys factor is 69. That makes the band 0.90 eV wide at half its height in the cold, and 1.06 eV at 300 K. The two states' parabolas cross 0.10 eV up, which is the classical barrier to capture without light. Any error in HSE06's gap passes into these energies.", "At a charge of +1, −1 and −2 at least one starting structure didn't settle, or rearranged the whole cell, and is left out.", "These further numbers aren't settled. States at a charge of −1 and −2 aren't counted, since the whole cell rearranged. If they are counted, then by r²SCAN's own states, at +2, +1, 0, −1 and −2, (+1/−1) lies 2.14 eV below the conduction-band bottom, and the uncounted state at a charge of −2 misses being stable by 0.26 eV."], "on_the_method": {"known_error": "This sort of defect wasn't checked systematically, but donors' levels deeper than 0.1 eV were 0.4 eV from measured ones on average, and anion vacancies' 0.6 eV; formation energies were 0.5 eV off for Schottky and Frenkel pairs, nearly all in halides, and a like calculation of neutral oxygen vacancies was 0.8 eV off."}}, "run_times": {"this_property": ["Our DFT code, r²SCAN single point (28 atoms, 24 k-points): 12 s on 4 vCPUs (AMD EPYC).", "Our DFT code, HSE06 single point (28 atoms, 16 k-points): 62 s on 16 vCPUs (AMD EPYC).", "Our DFT code, r²SCAN single point with band energies (28 atoms, 54 k-points, bands at 4 k-points): 21 s on 4 vCPUs (AMD EPYC).", "Our DFT code, r²SCAN DFPT Γ-point phonons, permittivity and Born charges with their ground state (28 atoms, 24 k-points, further k-points of its own for the field's response): 67 s on 16 vCPUs (AMD EPYC).", "pydefect, finite-size charge corrections, 12 runs: 1 to 2 s each on 4 vCPUs (AMD EPYC), summing to 23 s.", "Its runs, timed or not, include those on the perfect crystal, and any on an element, but not those behind its hull of competing phases."]}}